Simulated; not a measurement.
{"formula": "CoIn2Se4", "space_group": "I-4", "property": "band gap", "method": {"name": "HSE06, without phonons or spin–orbit coupling", "program": "dft", "known_error": "In our tests on 44 magnetic insulators of 3d metals, HSE06 missed the measured gap, mostly an edge of absorption, by 0.7 eV on average, and was usually too wide."}, "notes": ["Whether the gap is direct is judged in the zone of the magnetic cell, which is twice as large as the crystal's primitive cell and folds its bands.", "HSE06 can open a false gap in a magnetic chalcogenide, pnictide or intermetallic compound of V, Cr, Fe, Co or Ni that is really a metal, or make a real gap far too wide: in one of our tests three times the measured one.", "HSE06 with spin–orbit coupling isn't set up here for magnets.", "Spin–orbit coupling, which is left out, may change this gap.", "The remaining notes are on the crystal's structure and ground state.", "r²SCAN+rVV10 can choose the wrong magnetic order, or give one to a crystal that really has none."], "values": {"band_gap_eV": 2.16, "gap_type": "indirect, but nearly direct", "least_direct_gap_eV": 2.18, "band_gap_with_spin_orbit_eV": null}, "structure": {"cell": {"a": 5.678, "c": 11.494}, "sites": [["Co", "2a", 0, 0, 0], ["In", "2b", 0, 0, 0.5], ["In", "2c", 0, 0.5, 0.25], ["Se", "8g", 0.2111, 0.2591, 0.8704]], "relaxed_in": "r²SCAN+rVV10", "starting_structure": "a calculated one from the Alexandria database"}, "ground_state": {"method": "r²SCAN+rVV10", "program": "dft", "energy_above_hull_meV_per_atom": 0, "band_gap_eV": 1.45, "magnetic_order": "antiferromagnetic"}, "run_times": {"this_property": ["HSE06 single point with band energies (14 atoms, 24 k-points, bands at 8 k-points, spin-polarised): 1.8 min on 16 vCPUs (AMD EPYC)."]}}